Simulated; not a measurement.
{"formula": "BaSc2Si3O10", "space_group": "P2_1/m", "property": "Raman spectrum", "method": {"name": "harmonic modes at Γ, from force constants, Born charges and Raman tensors by perturbation theory in r²SCAN, with Placzek's formula for a powder's areas at 532 nm and 300 K, off resonance", "program": "The DFT code, with our own scripts for the modes, their symmetries and their areas", "known_error": "In our tests on 40 insulators, half of 110 measured Raman lines were met within 1.4%, and nine in ten within 7%; the line of largest area was the one that is measured strongest in 8 of 10 crystals (whose spectra we took from memory), and no efficiency was set against a measured one."}, "notes": ["Strongest means of largest area. Widths aren't calculated, and a narrow line may stand taller.", "Only a few kinds of bond are examined in naming a mode's motion, so it may also stretch others.", "The remaining notes are on the crystal's structure and ground state.", "The gap in r²SCAN is typically 20 to 30% too narrow, by our tests."], "caution": "Some of these results are doubtful; see the notes after them.", "values": {"lines_allowed_by_symmetry": 48, "strongest_line_cm-1": 358, "strongest_line_percent_of_area": 8, "strongest_line_efficiency_1e-9_per_cm_per_sr": 16, "total_efficiency_1e-9_per_cm_per_sr": 190, "lines": [{"frequency_cm-1": 81, "symmetry": "Ag", "area_percent_of_strongest": 10, "kinetic_energy_and_motion": "Ba 92%"}, {"frequency_cm-1": 91, "symmetry": "Ag", "area_percent_of_strongest": 5, "kinetic_energy_and_motion": "Ba 76%"}, {"frequency_cm-1": 92, "symmetry": "Bg", "area_percent_of_strongest": 28, "kinetic_energy_and_motion": "Ba 86%"}, {"frequency_cm-1": 131, "symmetry": "Ag", "area_percent_of_strongest": 21, "kinetic_energy_and_motion": "O 63%, Sc 21%, Si 15%; bends Si₃O₁₀ groups"}, {"frequency_cm-1": 137, "symmetry": "Bg", "area_percent_of_strongest": 18, "kinetic_energy_and_motion": "O 87%; bends Si₃O₁₀ groups"}, {"frequency_cm-1": 151, "symmetry": "Ag", "area_percent_of_strongest": 10, "kinetic_energy_and_motion": "O 44%, Ba 22%, Si 21%"}, {"frequency_cm-1": 152, "symmetry": "Bg", "area_percent_of_strongest": 17, "kinetic_energy_and_motion": "O 71%, Sc 15%"}, {"frequency_cm-1": 161, "symmetry": "Bg", "area_percent_of_strongest": 8, "kinetic_energy_and_motion": "O 59%, Si 35%"}, {"frequency_cm-1": 172, "symmetry": "Ag", "area_percent_of_strongest": 17, "kinetic_energy_and_motion": "O 81%"}, {"frequency_cm-1": 184, "symmetry": "Bg", "area_percent_of_strongest": 5, "kinetic_energy_and_motion": "O 43%, Sc 41%"}, {"frequency_cm-1": 192, "symmetry": "Ag", "area_percent_of_strongest": 71, "kinetic_energy_and_motion": "O 67%"}, {"frequency_cm-1": 224, "symmetry": "Bg", "area_percent_of_strongest": "<1", "kinetic_energy_and_motion": "Sc 61%, O 20%, Si 18%"}, {"frequency_cm-1": 238, "symmetry": "Bg", "area_percent_of_strongest": 1, "kinetic_energy_and_motion": "O 45%, Sc 44%"}, {"frequency_cm-1": 240, "symmetry": "Ag", "area_percent_of_strongest": 7, "kinetic_energy_and_motion": "O 63%, Si 23%"}, {"frequency_cm-1": 251, "symmetry": "Ag", "area_percent_of_strongest": 6, "kinetic_energy_and_motion": "O 60%, Sc 35%"}, {"frequency_cm-1": 261, "symmetry": "Bg", "area_percent_of_strongest": 15, "kinetic_energy_and_motion": "O 55%, Sc 37%"}, {"frequency_cm-1": 275, "symmetry": "Ag", "area_percent_of_strongest": 49, "kinetic_energy_and_motion": "O 55%, Sc 33%; bends Si₃O₁₀ groups"}, {"frequency_cm-1": 287, "symmetry": "Ag", "area_percent_of_strongest": 24, "kinetic_energy_and_motion": "Sc 45%, O 43%"}, {"frequency_cm-1": 295, "symmetry": "Bg", "area_percent_of_strongest": 14, "kinetic_energy_and_motion": "O 62%, Sc 31%; bends Si₃O₁₀ groups"}, {"frequency_cm-1": 326, "symmetry": "Ag", "area_percent_of_strongest": 8, "kinetic_energy_and_motion": "Sc 54%, O 38%"}, {"frequency_cm-1": 331, "symmetry": "Bg", "area_percent_of_strongest": 3, "kinetic_energy_and_motion": "O 92%; bends Si₃O₁₀ groups"}, {"frequency_cm-1": 358, "symmetry": "Ag", "area_percent_of_strongest": 100, "kinetic_energy_and_motion": "O 81%; bends Si₃O₁₀ groups"}, {"frequency_cm-1": 364, "symmetry": "Ag", "area_percent_of_strongest": 81, "kinetic_energy_and_motion": "O 86%; bends Si₃O₁₀ groups"}, {"frequency_cm-1": 367, "symmetry": "Bg", "area_percent_of_strongest": 65, "kinetic_energy_and_motion": "O 75%; bends Si₃O₁₀ groups"}, {"frequency_cm-1": 392, "symmetry": "Ag", "area_percent_of_strongest": 99, "kinetic_energy_and_motion": "O 85%; bends Si₃O₁₀ groups"}, {"frequency_cm-1": 397, "symmetry": "Bg", "area_percent_of_strongest": 65, "kinetic_energy_and_motion": "O 93%; bends Si₃O₁₀ groups"}, {"frequency_cm-1": 415, "symmetry": "Bg", "area_percent_of_strongest": 38, "kinetic_energy_and_motion": "O 76%, Sc 17%; bends Si₃O₁₀ groups"}, {"frequency_cm-1": 433, "symmetry": "Ag", "area_percent_of_strongest": 78, "kinetic_energy_and_motion": "O 75%, Si 16%; bends Si₃O₁₀ groups"}, {"frequency_cm-1": 469, "symmetry": "Bg", "area_percent_of_strongest": 1, "kinetic_energy_and_motion": "O 79%, Si 18%; bends Si₃O₁₀ groups"}, {"frequency_cm-1": 471, "symmetry": "Ag", "area_percent_of_strongest": 8, "kinetic_energy_and_motion": "O 69%, Si 25%; bends Si₃O₁₀ groups"}, {"frequency_cm-1": 496, "symmetry": "Ag", "area_percent_of_strongest": 14, "kinetic_energy_and_motion": "O 59%, Si 27%; bends Si₃O₁₀ groups"}, {"frequency_cm-1": 511, "symmetry": "Bg", "area_percent_of_strongest": 3, "kinetic_energy_and_motion": "O 65%, Si 28%; bends Si₃O₁₀ groups"}, {"frequency_cm-1": 545, "symmetry": "Bg", "area_percent_of_strongest": 7, "kinetic_energy_and_motion": "O 74%, Si 21%; bends Si₃O₁₀ groups"}, {"frequency_cm-1": 550, "symmetry": "Ag", "area_percent_of_strongest": 10, "kinetic_energy_and_motion": "O 72%, Si 24%; bends Si₃O₁₀ groups"}, {"frequency_cm-1": 563, "symmetry": "Ag", "area_percent_of_strongest": 17, "kinetic_energy_and_motion": "O 73%, Si 21%; bends Si₃O₁₀ groups"}, {"frequency_cm-1": 581, "symmetry": "Bg", "area_percent_of_strongest": 5, "kinetic_energy_and_motion": "O 81%; bends Si₃O₁₀ groups"}, {"frequency_cm-1": 672, "symmetry": "Ag", "area_percent_of_strongest": 31, "kinetic_energy_and_motion": "O 52%, Si 48%; stretches Si–O symmetrically"}, {"frequency_cm-1": 720, "symmetry": "Bg", "area_percent_of_strongest": "<1", "kinetic_energy_and_motion": "Si 62%, O 37%; stretches Si–O"}, {"frequency_cm-1": 874, "symmetry": "Ag", "area_percent_of_strongest": 20, "kinetic_energy_and_motion": "O 88%; stretches Si–O symmetrically"}, {"frequency_cm-1": 891, "symmetry": "Bg", "area_percent_of_strongest": 13, "kinetic_energy_and_motion": "O 81%, Si 19%; stretches Si–O"}, {"frequency_cm-1": 908, "symmetry": "Ag", "area_percent_of_strongest": 11, "kinetic_energy_and_motion": "O 60%, Si 39%; stretches Si–O antisymmetrically"}, {"frequency_cm-1": 913, "symmetry": "Bg", "area_percent_of_strongest": 29, "kinetic_energy_and_motion": "O 64%, Si 36%; stretches Si–O antisymmetrically"}, {"frequency_cm-1": 940, "symmetry": "Ag", "area_percent_of_strongest": 7, "kinetic_energy_and_motion": "O 55%, Si 45%; stretches Si–O antisymmetrically"}, {"frequency_cm-1": 969, "symmetry": "Ag", "area_percent_of_strongest": 41, "kinetic_energy_and_motion": "O 67%, Si 33%; stretches Si–O"}, {"frequency_cm-1": 973, "symmetry": "Bg", "area_percent_of_strongest": 13, "kinetic_energy_and_motion": "O 58%, Si 42%; stretches Si–O antisymmetrically"}, {"frequency_cm-1": 976, "symmetry": "Ag", "area_percent_of_strongest": 71, "kinetic_energy_and_motion": "O 62%, Si 37%; stretches Si–O"}, {"frequency_cm-1": 1050, "symmetry": "Ag", "area_percent_of_strongest": 9, "kinetic_energy_and_motion": "O 85%, Si 15%; stretches Si–O"}, {"frequency_cm-1": 1051, "symmetry": "Bg", "area_percent_of_strongest": 11, "kinetic_energy_and_motion": "O 76%, Si 23%; stretches Si–O antisymmetrically"}], "optical_modes_by_where_symmetry_allows_them": {"Raman": "26Ag + 22Bg", "infrared": "21Au + 24Bu"}, "mean_electronic_permittivity": 3.25}, "structure": {"cell": {"a": 5.281, "b": 11.948, "c": 6.602, "beta": 107.19}, "sites": [["Ba", "2e", 0.2396, 0.25, 0.4758], ["Sc", "4f", 0.1518, 0.6018, 0.1777], ["Si", "2e", 0.427, 0.25, 0.0121], ["Si", "4f", 0.3028, 0.5537, 0.7104], ["O", "2e", 0.1238, 0.25, 0.8614], ["O", "2e", 0.6539, 0.25, 0.8928], ["O", "4f", 0.102, 0.5424, 0.8577], ["O", "4f", 0.1482, 0.6116, 0.4865], ["O", "4f", 0.4566, 0.0608, 0.6989], ["O", "4f", 0.4587, 0.1424, 0.1686]], "relaxed_in": "r²SCAN", "starting_structure": "a measured one from the Crystallography Open Database"}, "ground_state": {"method": "r²SCAN", "program": "dft", "energy_above_hull_meV_per_atom": 0, "magnetic_order": "none"}, "notes_on_the_results": {"notes": ["The line at 392 cm⁻¹ is 99% as strong as the strongest, so a small error could make them change places.", "In the vibration at 358 cm⁻¹, with the largest move of an atom taken as 0.1 Å, the first-order changes of length include 0.00 to +0.02 Å for Si–O (1.60 to 1.66 Å long, and changing most at 1.66), −0.08 to +0.09 Å for Sc–O (2.05 to 2.26 Å long, and changing most at 2.15) and −0.10 to +0.07 Å for Ba–O (2.70 to 2.97 Å long, and changing most at 2.79).", "For the three strongest lines, the sites with at least 15% of the kinetic energy are: O5 (19%), O4 (18%), O3 (18%) and O1 (15%) in the Ag line at 358 cm⁻¹; O3 (48%) and O5 (21%) in the Ag line at 392 cm⁻¹; O6 (36%) and O4 (22%) in the Ag line at 364 cm⁻¹. An element's sites are numbered in the structure's order.", "A separate calculation of its harmonic spectrum, by frozen waves, found no imaginary mode at its own wavevectors."]}, "run_times": {"this_property": ["r²SCAN DFPT Γ-point phonons, permittivity and Born charges with their ground state (32 atoms, 24 k-points, further k-points of its own for the field's response): 81 s on 16 vCPUs (AMD EPYC).", "r²SCAN DFPT Raman tensors and χ⁽²⁾ with their ground state (32 atoms, 18 k-points, 24-point k-mesh for the density and further k-points of its own for the field's response): 70 s on 16 vCPUs (AMD EPYC).", "Together these used 40 vCPU-minutes."]}}